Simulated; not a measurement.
{"formula": "InGa3P4", "space_group": "P-43m", "property": "Pockels effect", "method": {"name": "r²SCAN perturbation theory for χ⁽²⁾, the Raman tensors, the Born charges and the vibrations at Γ, in a clamped cell at 0 K and at low optical frequency", "program": "The DFT code, with our own scripts for combining those by Veithen, Gonze and Ghosez's formula", "known_error": "In our tests on ten bulk crystals with gaps over 1.5 eV in r²SCAN, a main entry was typically 16% from the measured one and 0.6 to 1.3 times it, but three or four times off against films of AlN and GaN, and other entries were rougher."}, "notes": ["r is in Voigt's notation, with x, y and z along a, b and c. Symmetry gives the entries that aren't listed, and all change sign in the inverted crystal.", "Each largest value is over all polarisations of the light and directions of the field. The field's sense, which isn't given, is the one that makes r positive, and its parts' signs follow that.", "A field E changes the refractive index n by −n³rE/2.", "A direction in square brackets is a lattice vector's.", "The remaining notes are on the crystal's structure and ground state.", "The gap in r²SCAN is typically 20 to 30% too narrow, by our tests."], "structure": {"cell": {"a": 5.566}, "sites": [["In", "1a", 0, 0, 0], ["Ga", "3c", 0, 0.5, 0.5], ["P", "4e", 0.2602, 0.2602, 0.2602]], "relaxed_in": "r²SCAN", "starting_structure": "an ordered model of a disordered alloy, made by putting other elements into a structure from the Materials Project or the Crystallography Open Database and relaxing it with the learned potential PET-OMat"}, "values": {"largest_r_pm_per_V": 1.84, "largest_n3r_pm_per_V": 54.1, "largest_n3r_over_the_permittivity_along_the_field_pm_per_V": 4.54, "of_the_largest_r": {"light_polarised": "along [111]", "field": "along [111]", "electrons_part_pm_per_V": 2.51, "ions_part_pm_per_V": -0.68, "clamped_permittivity_along_the_field": 11.9, "vibrations_that_give_most": [{"frequency_cm-1": 340, "part_pm_per_V": -0.7, "kinetic_energy": "71% on P and 24% on Ga"}]}, "r_pm_per_V": {"r41": -1.59}, "electrons_parts_pm_per_V": {"r41": -2.18}, "ions_parts_pm_per_V": {"r41": 0.59}, "refractive_index": 3.087}, "ground_state": {"method": "r²SCAN", "program": "dft", "energy_above_hull_meV_per_atom": 25, "magnetic_order": "none"}, "notes_on_the_results": {"notes": ["The electrons' response keeps r²SCAN's own gap, which is about 1.6 eV on its k-mesh, though a mesh can miss the band edges. The cell is clamped, as above its acoustic resonances, so the part that a piezoelectric strain adds is left out.", "The product n³r is largest for about the same light and field as r.", "The ratio of n³r to the clamped permittivity along the field is largest for about the same light and field as r."]}, "run_times": {"this_property": ["r²SCAN DFPT Raman tensors and χ⁽²⁾ with their ground state (8 atoms, 4×4×4 k-mesh, 8×8×8 k-mesh for the density and further k-points of its own for the field's response): 62 s on 16 vCPUs (AMD EPYC).", "r²SCAN DFPT Γ-point phonons, permittivity and Born charges with their ground state (8 atoms, 5×5×5 k-mesh, 7×7×7 k-mesh for the density and further k-points of its own for the field's response): 20 s on 16 vCPUs (AMD EPYC).", "Together these used 22 vCPU-minutes."]}}